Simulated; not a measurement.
{"formula": "SnSeS", "space_group": "P3m1", "property": "point defect", "of": {"defect": "S on Se's site"}, "method": {"name": "r²SCAN+rVV10 supercell at one k-point, searched from several starting structures in PBEsol, corrected for its size, and set against HSE06's band edges", "program": "VASP 6.6.1, with our DFT code for the band edges and the permittivity, and pydefect 0.10.1 for the correction"}, "notes": ["Charges from +4 to −2 were calculated, in a supercell of 54 atoms whose images lie 11.2 Å apart. There, at one mean-value k-point, away from Γ, VASP relaxed 22 defect structures with PBEsol, and then, with r²SCAN+rVV10, the best at each charge that the defect held. A relaxation stops, often at its first step in the second functional, once it is predicted to gain under 4 meV more in the first or 8 meV in the second, and that gain is counted. One that runs out of steps may have up to 50 meV left. The size correction (after Kumagai and Oba) uses a static permittivity of 6.7 to 19.0 by axis.", "An electron that might trap itself beside it wasn't sought. Only the nearest neighbours are listed, so longer bonds may be left out.", "The remaining notes are on the crystal's structure and ground state.", "The gap in r²SCAN+rVV10 is typically 20 to 30% too narrow, by our tests.", "With spin–orbit coupling a gap in r²SCAN+rVV10 is usually too narrow, so it needn't be nearer the real one than the gap without."], "caution": "Some of these results are doubtful; see the notes after them.", "values": {"host_band_gap_eV": 1.62, "stable_charges": [0], "further_charges_may_be_stable": true, "transition_levels": [], "formation_energy_with_fermi_level_at_valence_band_top_eV": {"0": -0.1}, "formation_energy_with_fermi_level_in_mid_gap_eV": -0.1, "growth_for_these_energies": {"favours_the_defect": "most", "chemical_potentials_from_elements_at_0_K_eV": {"S": -0.12, "Se": 0.0}, "in_equilibrium_with": ["the phases into which the crystal would decompose, in its place", "solid SnS₂ from the Materials Project", "solid SnSe₂ from the Materials Project"]}}, "structure": {"cell": {"a": 3.744, "c": 6.097}, "sites": [["Sn", "1a", 0, 0, 0], ["Se", "1b", "1/3", "2/3", 0.2611], ["S", "1c", "2/3", "1/3", 0.7624]], "relaxed_in": "r²SCAN+rVV10", "starting_structure": "a calculated one from the Materials Project"}, "ground_state": {"method": "r²SCAN+rVV10", "program": "our DFT code", "energy_above_hull_meV_per_atom": 14, "magnetic_order": "none"}, "notes_on_the_results": {"notes": ["Aligned by the mean electrostatic potential, HSE06's valence-band top lies 0.24 eV below r²SCAN+rVV10's, and its conduction-band bottom 0.18 eV above r²SCAN+rVV10's, whose gap is 1.20 eV with the supercell's settings. These values leave out spin–orbit coupling, which narrows the ground state's gap by 0.12 eV. Unless it is said below, a deep level stays put while those edges move, so its depth changes by that edge's shift.", "At a charge of 0, it has 3 Sn at 2.57 Å, where Se had 3 Sn at 2.68 Å. At a charge of +2, it has 3 Sn at 2.55 to 2.58 Å, where Se had 3 Sn at 2.68 Å, and 2 S atoms have moved 0.8 to 0.9 Å towards the defect's site, and two S have formed a bond of 2.10 Å.", "These energies put the crystal 14 meV per atom above its competing phases of other formulas, which is within the functional's error, so it is taken as level with them, which narrows the chemical potentials' range or fixes them.", "At a charge of +2, but for the move of the valence-band top to HSE06's, holes are bound hardly more deeply than in the perfect crystal, if at all, and may lie on the host. So that charge isn't counted. Whether a charge more positive than 0 is stable isn't known, since that turns on an energy that this method can't give.", "These numbers aren't settled, and are only for information. With the Fermi level at the valence-band top, the formation energy came out at −0.04 eV at a charge of +4, −0.38 eV at +3 and −0.39 eV at +2. Counted from the valence-band top, the runs put the level (+2/0) at 0.14 eV.", "The remaining notes are on the crystal's structure and ground state.", "Another structure of this formula, one from OQMD in space group Pmn2_1, lies 9 meV per atom below the crystal."], "on_the_method": {"known_error": "This sort of defect wasn't checked systematically, but donors' levels deeper than 0.1 eV were 0.4 eV from measured ones on average, and anion vacancies' 0.6 eV; formation energies were 0.5 eV off for Schottky and Frenkel pairs, nearly all in halides, and a like calculation of neutral oxygen vacancies was 0.8 eV off."}}, "run_times": {"this_property": ["Our DFT code, r²SCAN single point, 2 runs (3 atoms): 6 s (144 k-points) and 11 s (600 k-points) on 4 vCPUs (AMD EPYC).", "Our DFT code, r²SCAN single point with band energies, 3 runs (3 atoms, 144 k-points): from 6 s (bands at 35 k-points) to 8 s (bands at 127 k-points) on 4 vCPUs (AMD EPYC), summing to 20 s.", "Our DFT code, HSE06 single point with band energies (3 atoms, 243 k-points, bands at 5 k-points): 41 s on 16 vCPUs (Intel Xeon).", "Our DFT code, r²SCAN single point with band energies (3 atoms, 288 k-points, bands at 4 k-points): 4 s on 4 vCPUs (Intel Xeon).", "Our DFT code, r²SCAN DFPT Γ-point phonons, permittivity and Born charges with their ground state (3 atoms, 243 k-points, further k-points of its own for the field's response): 44 s on 4 vCPUs (Intel Xeon).", "pydefect, finite-size charge corrections, 26 runs: 1 to 4 s each on 4 vCPUs, summing to 58 s.", "Its runs, timed or not, include those on the perfect crystal, and any on an element, but not those behind its hull of competing phases."]}}